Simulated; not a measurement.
{"formula": "Tl6SI4", "space_group": "P4/mnc", "property": "the gap, split-off energies, and Rashba and valley splittings of an insulator", "method": {"name": "a study of the band edges with spin–orbit coupling, starting from the crystal as relaxed in r²SCAN+rVV10", "program": "dft", "settings": {"functional": "r2SCAN"}, "run_in": "r²SCAN with spin–orbit coupling", "as_run": ["The DFT code calculated the crystal again in r²SCAN with spin–orbit coupling, self-consistently and with no atom moved."], "in_general": "The DFT code finds the band edges self-consistently with spin–orbit coupling, on the ground state's structure. A Rashba or other linear coefficient is half the slope at which the spins' branches part, from where time reversal joins them. In r²SCAN, split-off energies lie typically 5% under the measurements in Carrier and Wei (arXiv:cond-mat/0403409). One giant Rashba splitting matches Sakano's photoemission (arXiv:1205.3005). The gaps are too narrow. The DFT code gives the levels and spins. Our own scripts take their differences and slopes, and take the crystal field out of a split-off energy by Hopfield's model."}, "notes": ["The DFT code calculated the crystal again in r²SCAN with spin–orbit coupling, self-consistently and with no atom moved.", "The crystal has an inversion, which with time reversal keeps every level twofold, so no band's spins are split."], "values": {"band_gap_with_spin–orbit_coupling_in_r²SCAN_in_eV": 1.56, "split-off_energy_of_the_valence_edge_in_r²SCAN_in_eV": null, "spin_splitting_at_the_valence_edge_in_r²SCAN_in_meV": 0, "linear_coefficient_of_the_valence_edge's_spin_splitting_in_r²SCAN_in_eV_Å": 0, "share_of_Rashba's_pattern_in_the_valence_edge's_spins_in_r²SCAN_in_%": 0, "share_of_the_valence_edge's_spins_on_one_axis_in_r²SCAN_in_%": null, "overall_share_of_the_valence_edge's_spins_on_one_axis_in_r²SCAN_in_%": null, "split-off_energy_of_the_conduction_edge_in_r²SCAN_in_eV": null, "spin_splitting_at_the_conduction_edge_in_r²SCAN_in_meV": 0, "linear_coefficient_of_the_conduction_edge's_spin_splitting_in_r²SCAN_in_eV_Å": 0, "share_of_Rashba's_pattern_in_the_conduction_edge's_spins_in_r²SCAN_in_%": 0, "share_of_the_conduction_edge's_spins_on_one_axis_in_r²SCAN_in_%": null, "overall_share_of_the_conduction_edge's_spins_on_one_axis_in_r²SCAN_in_%": null, "valley_splitting_of_the_valence_edge_in_r²SCAN_in_meV": 0}, "structure": {"cell": {"a": 9.123, "c": 9.635}, "sites": [["Tl", "4e", 0, 0, 0.2999], ["Tl", "8h", 0.1086, 0.3106, 0], ["S", "2a", 0, 0, 0], ["I", "8g", 0.1623, 0.6623, 0.25]], "relaxed_in": "r²SCAN+rVV10", "starting_structure": "a measured one from the Crystallography Open Database"}, "notes_on_the_results": {"notes": ["Band gap with the coupling: 1.56 eV, direct, at Γ, against 1.80 eV without it.", "Without the coupling, neither edge is a threefold level that lies clear of the other bands, so no split-off energy is given."]}, "run_times": {"this_calculation": ["r²SCAN single point, 2 runs (22 atoms): 11 s (3×3×3 k-mesh) and 16 s (54 k-points) on 4 vCPUs (AMD EPYC).", "r²SCAN single point with band energies (22 atoms, 3×3×3 k-mesh, bands at 52 k-points): 24 s on 16 vCPUs (Intel Xeon).", "r²SCAN single point with band energies (22 atoms, 3×3×3 k-mesh, bands at 5 k-points): 11 s on 4 vCPUs (AMD EPYC).", "r²SCAN+SOC single point with band energies (22 atoms, 3×3×3 k-mesh, with a search for the band edges over many further k-points): 22 s on 16 vCPUs (AMD EPYC).", "Together these used 15 vCPU-minutes."]}}